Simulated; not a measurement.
{"series": "Si in place of the Ga on the dangling bonds in a stack of Al₂O₃ on cation-terminated In₀.₅Ga₀.₅As(001)", "what_changes": "the site", "about": "These values are gathered from the members' own records, and the series may have further members that aren't given here. A pair of members is compared in the methods that have both. The methods disagree on it if two put it in opposite orders, each by more than any stated margin, and it's otherwise too close to tell if one is within that margin. Signs are counted likewise. A percentage is null where the mean size is within the margin. Agreement between methods doesn't show that they're right.", "quantities": [{"quantity": "the energy that passivation takes up, in eV, with atoms exchanged with their elements and the Fermi level at mid-gap in In₀.₅Ga₀.₅As", "methods_and_checks": ["Plane-wave PAW DFT, with waves that fade out about a cutoff of 510 eV and end at 561, the one k-point (¼, ¼, ¼) and 0.01 eV of Gaussian smearing. The meta-GGA r²SCAN and the screened hybrid HSE06 each relaxed all the atoms, at a fixed lattice. The learned potential PET-MAD proposed the forms. Each defect is in its lowest held charge, and a group such as OH is whole unless a note says otherwise. A layer's band edges are calculated apart, in the same functional on a k-mesh, and lined up by the potential at its inner atoms. They are the bulk material's, and lack a thin layer's confinement, though a monolayer's are those of the lone sheet. A crystal's have r²SCAN's shift from spin–orbit coupling, which nothing else has, and a glass's lie in the tails of its bands. Against 10 measured activation energies of H₂'s reaction with dangling bonds and of the H's loss, with zero-point terms, HSE06 was 0.35 eV off on average (16% of their size). That missed our marks, but beat predicting no change between like cases. The others' mean misses were: HISS 0.36 eV (17%), r²SCAN 0.39 eV (18%). At the Si and Ge of a channel, its barriers counted from H₂ in the gas were on average 0.33 eV too low (21%), and its energies to free an H atom 0.48 eV too high (18%). Some of the measured barriers count from H₂ dissolved in the oxide, which could move that first error by 0.1 eV (6%) either way. Those are all in Si, SiGe, SiC or SiO₂, and no other material's, passivant's or step's energy was checked. r²SCAN's anharmonic X–H stretches were on average 2.6% from 12 measured ones, some of them on free surfaces. That failed our check, as it did no better between like cases than predicting no change. Against 10 measured levels of dangling bonds at Si and SiC under SiO₂, HSE06 was 0.58 eV off on average (28% of the gap). That failed our check, as it did no better between like cases than predicting no change. On Si its +1/0 levels were on average 0.31 eV too low (28%), and its 0/−1 levels 0.13 eV too high (12%). On SiC those of a C adatom over a second-layer C, which may not be the measured centre, were 2.01 eV too high (62%). Against 46 measured levels of main-group defects in bulk crystals, placed in the middle of such stacks' channels, HSE06 gave a value for 43, and was 0.13 eV off on average (7% of the gap). That missed our marks, but beat predicting no change between like cases. Against 24 measured levels of transition metals placed likewise, HSE06 was 0.18 eV off on average (13% of the gap). That passed our check. Against 9 measured levels in insulators, which are less surely assigned, HSE06 gave a value for 7, and was 0.54 eV off on average (8% of the insulator's calculated gap), mostly too low. That missed our marks, but beat predicting no change between like cases. Against 36 measured valence offsets at insulators, HSE06 was 0.73 eV off on average (36% of their size), mostly too low. That missed our marks, but beat predicting no change between like cases. HSE06's isotropic hyperfine couplings were a median of 22% from 9 measured ones. That missed our marks, but beat predicting no change between like cases. For Al₂O₃ on cation-terminated In₀.₅Ga₀.₅As(001), the HSE06 barrier for holes from In₀.₅Ga₀.₅As into amorphous Al₂O₃, as a mean over its interfaces, is 0.50 eV (19%) under one laboratory's measurement. For Al₂O₃ on cation-terminated In₀.₅Ga₀.₅As(001), the HSE06 barrier for electrons from the valence edge of In₀.₅Ga₀.₅As into amorphous Al₂O₃, as a mean over its interfaces, is 0.08 eV (2%) under the median of 2 laboratories' measurements. On Al₂O₃ on cation-terminated In₀.₅Ga₀.₅As(001): The disorder of so small a cell leaves a built-in field of about 0.5 V/nm in the film, in HSE06, which shifts its levels with depth."], "members": [{"member": "a dangling bond on Ga, backed by two As and one O, at H114, 0.4 Å into the In₀.₅Ga₀.₅As from interface 1, the upper cation-terminated (001) face of In₀.₅Ga₀.₅As under Al₂O₃", "note": "At mid-gap HSE06 has the charge +1 when bare, and +1 with the passivant. With the passivant: In HSE06's charge +2 the stack has rebonded well beyond the defect, and an atom over 5 Å away has moved by over 1 Å. Its energy and levels include that rearrangement.", "HSE06": 0.82, "HISS": 0.9, "r²SCAN": 0.72}, {"member": "a dangling bond on Ga, backed by two As and one O, at H122, 0.3 Å into the In₀.₅Ga₀.₅As from interface 2, the lower cation-terminated (001) face of In₀.₅Ga₀.₅As under Al₂O₃", "note": "At mid-gap HSE06 has the charge +1 when bare, and +2 with the passivant. ", "HISS": 0.08, "r²SCAN": 0.1}]}, {"quantity": "the level +2/+1 with the passivant, in eV over the valence edge of In₀.₅Ga₀.₅As", "methods_and_checks": ["Plane-wave PAW DFT, with waves that fade out about a cutoff of 510 eV and end at 561, the one k-point (¼, ¼, ¼) and 0.01 eV of Gaussian smearing. The meta-GGA r²SCAN and the screened hybrid HSE06 each relaxed all the atoms, at a fixed lattice. The learned potential PET-MAD proposed the forms. Each defect is in its lowest held charge, and a group such as OH is whole unless a note says otherwise. A layer's band edges are calculated apart, in the same functional on a k-mesh, and lined up by the potential at its inner atoms. They are the bulk material's, and lack a thin layer's confinement, though a monolayer's are those of the lone sheet. A crystal's have r²SCAN's shift from spin–orbit coupling, which nothing else has, and a glass's lie in the tails of its bands. Against 10 measured activation energies of H₂'s reaction with dangling bonds and of the H's loss, with zero-point terms, HSE06 was 0.35 eV off on average (16% of their size). That missed our marks, but beat predicting no change between like cases. The others' mean misses were: HISS 0.36 eV (17%), r²SCAN 0.39 eV (18%). At the Si and Ge of a channel, its barriers counted from H₂ in the gas were on average 0.33 eV too low (21%), and its energies to free an H atom 0.48 eV too high (18%). Some of the measured barriers count from H₂ dissolved in the oxide, which could move that first error by 0.1 eV (6%) either way. Those are all in Si, SiGe, SiC or SiO₂, and no other material's, passivant's or step's energy was checked. r²SCAN's anharmonic X–H stretches were on average 2.6% from 12 measured ones, some of them on free surfaces. That failed our check, as it did no better between like cases than predicting no change. Against 10 measured levels of dangling bonds at Si and SiC under SiO₂, HSE06 was 0.58 eV off on average (28% of the gap). That failed our check, as it did no better between like cases than predicting no change. On Si its +1/0 levels were on average 0.31 eV too low (28%), and its 0/−1 levels 0.13 eV too high (12%). On SiC those of a C adatom over a second-layer C, which may not be the measured centre, were 2.01 eV too high (62%). Against 46 measured levels of main-group defects in bulk crystals, placed in the middle of such stacks' channels, HSE06 gave a value for 43, and was 0.13 eV off on average (7% of the gap). That missed our marks, but beat predicting no change between like cases. Against 24 measured levels of transition metals placed likewise, HSE06 was 0.18 eV off on average (13% of the gap). That passed our check. Against 9 measured levels in insulators, which are less surely assigned, HSE06 gave a value for 7, and was 0.54 eV off on average (8% of the insulator's calculated gap), mostly too low. That missed our marks, but beat predicting no change between like cases. Against 36 measured valence offsets at insulators, HSE06 was 0.73 eV off on average (36% of their size), mostly too low. That missed our marks, but beat predicting no change between like cases. HSE06's isotropic hyperfine couplings were a median of 22% from 9 measured ones. That missed our marks, but beat predicting no change between like cases. For Al₂O₃ on cation-terminated In₀.₅Ga₀.₅As(001), the HSE06 barrier for holes from In₀.₅Ga₀.₅As into amorphous Al₂O₃, as a mean over its interfaces, is 0.50 eV (19%) under one laboratory's measurement. For Al₂O₃ on cation-terminated In₀.₅Ga₀.₅As(001), the HSE06 barrier for electrons from the valence edge of In₀.₅Ga₀.₅As into amorphous Al₂O₃, as a mean over its interfaces, is 0.08 eV (2%) under the median of 2 laboratories' measurements. On Al₂O₃ on cation-terminated In₀.₅Ga₀.₅As(001): The disorder of so small a cell leaves a built-in field of about 0.5 V/nm in the film, in HSE06, which shifts its levels with depth."], "members": [{"member": "a dangling bond on Ga, backed by two As and one O, at H114, 0.4 Å into the In₀.₅Ga₀.₅As from interface 1, the upper cation-terminated (001) face of In₀.₅Ga₀.₅As under Al₂O₃", "note": "With the passivant: In HSE06's charge +2 the stack has rebonded well beyond the defect, and an atom over 5 Å away has moved by over 1 Å. Its energy and levels include that rearrangement.", "HSE06": 0.1, "TASK": 0.02}, {"member": "a dangling bond on Ga, backed by two As and one O, at H122, 0.3 Å into the In₀.₅Ga₀.₅As from interface 2, the lower cation-terminated (001) face of In₀.₅Ga₀.₅As under Al₂O₃", "HSE06": 0.26, "HISS": 0.32, "r²SCAN": 0.05}]}, {"quantity": "the level +1/0 with the passivant, in eV over the valence edge of In₀.₅Ga₀.₅As", "methods_and_checks": ["Plane-wave PAW DFT, with waves that fade out about a cutoff of 510 eV and end at 561, the one k-point (¼, ¼, ¼) and 0.01 eV of Gaussian smearing. The meta-GGA r²SCAN and the screened hybrid HSE06 each relaxed all the atoms, at a fixed lattice. The learned potential PET-MAD proposed the forms. Each defect is in its lowest held charge, and a group such as OH is whole unless a note says otherwise. A layer's band edges are calculated apart, in the same functional on a k-mesh, and lined up by the potential at its inner atoms. They are the bulk material's, and lack a thin layer's confinement, though a monolayer's are those of the lone sheet. A crystal's have r²SCAN's shift from spin–orbit coupling, which nothing else has, and a glass's lie in the tails of its bands. Against 10 measured activation energies of H₂'s reaction with dangling bonds and of the H's loss, with zero-point terms, HSE06 was 0.35 eV off on average (16% of their size). That missed our marks, but beat predicting no change between like cases. The others' mean misses were: HISS 0.36 eV (17%), r²SCAN 0.39 eV (18%). At the Si and Ge of a channel, its barriers counted from H₂ in the gas were on average 0.33 eV too low (21%), and its energies to free an H atom 0.48 eV too high (18%). Some of the measured barriers count from H₂ dissolved in the oxide, which could move that first error by 0.1 eV (6%) either way. Those are all in Si, SiGe, SiC or SiO₂, and no other material's, passivant's or step's energy was checked. r²SCAN's anharmonic X–H stretches were on average 2.6% from 12 measured ones, some of them on free surfaces. That failed our check, as it did no better between like cases than predicting no change. Against 10 measured levels of dangling bonds at Si and SiC under SiO₂, HSE06 was 0.58 eV off on average (28% of the gap). That failed our check, as it did no better between like cases than predicting no change. On Si its +1/0 levels were on average 0.31 eV too low (28%), and its 0/−1 levels 0.13 eV too high (12%). On SiC those of a C adatom over a second-layer C, which may not be the measured centre, were 2.01 eV too high (62%). Against 46 measured levels of main-group defects in bulk crystals, placed in the middle of such stacks' channels, HSE06 gave a value for 43, and was 0.13 eV off on average (7% of the gap). That missed our marks, but beat predicting no change between like cases. Against 24 measured levels of transition metals placed likewise, HSE06 was 0.18 eV off on average (13% of the gap). That passed our check. Against 9 measured levels in insulators, which are less surely assigned, HSE06 gave a value for 7, and was 0.54 eV off on average (8% of the insulator's calculated gap), mostly too low. That missed our marks, but beat predicting no change between like cases. Against 36 measured valence offsets at insulators, HSE06 was 0.73 eV off on average (36% of their size), mostly too low. That missed our marks, but beat predicting no change between like cases. HSE06's isotropic hyperfine couplings were a median of 22% from 9 measured ones. That missed our marks, but beat predicting no change between like cases. For Al₂O₃ on cation-terminated In₀.₅Ga₀.₅As(001), the HSE06 barrier for holes from In₀.₅Ga₀.₅As into amorphous Al₂O₃, as a mean over its interfaces, is 0.50 eV (19%) under one laboratory's measurement. For Al₂O₃ on cation-terminated In₀.₅Ga₀.₅As(001), the HSE06 barrier for electrons from the valence edge of In₀.₅Ga₀.₅As into amorphous Al₂O₃, as a mean over its interfaces, is 0.08 eV (2%) under the median of 2 laboratories' measurements. On Al₂O₃ on cation-terminated In₀.₅Ga₀.₅As(001): The disorder of so small a cell leaves a built-in field of about 0.5 V/nm in the film, in HSE06, which shifts its levels with depth."], "members": [{"member": "a dangling bond on Ga, backed by two As and one O, at H114, 0.4 Å into the In₀.₅Ga₀.₅As from interface 1, the upper cation-terminated (001) face of In₀.₅Ga₀.₅As under Al₂O₃", "note": "With the passivant: In HSE06's charge +2 the stack has rebonded well beyond the defect, and an atom over 5 Å away has moved by over 1 Å. Its energy and levels include that rearrangement.", "HSE06": 0.28, "HISS": 0.48, "TASK": 0.32}, {"member": "a dangling bond on Ga, backed by two As and one O, at H122, 0.3 Å into the In₀.₅Ga₀.₅As from interface 2, the lower cation-terminated (001) face of In₀.₅Ga₀.₅As under Al₂O₃", "HSE06": 0.67, "HISS": 0.9, "TASK": 0.66, "r²SCAN": 0.48}]}, {"quantity": "the level 0/−1 with the passivant, in eV over the valence edge of In₀.₅Ga₀.₅As", "methods_and_checks": ["Plane-wave PAW DFT, with waves that fade out about a cutoff of 510 eV and end at 561, the one k-point (¼, ¼, ¼) and 0.01 eV of Gaussian smearing. The meta-GGA r²SCAN and the screened hybrid HSE06 each relaxed all the atoms, at a fixed lattice. The learned potential PET-MAD proposed the forms. Each defect is in its lowest held charge, and a group such as OH is whole unless a note says otherwise. A layer's band edges are calculated apart, in the same functional on a k-mesh, and lined up by the potential at its inner atoms. They are the bulk material's, and lack a thin layer's confinement, though a monolayer's are those of the lone sheet. A crystal's have r²SCAN's shift from spin–orbit coupling, which nothing else has, and a glass's lie in the tails of its bands. Against 10 measured activation energies of H₂'s reaction with dangling bonds and of the H's loss, with zero-point terms, HSE06 was 0.35 eV off on average (16% of their size). That missed our marks, but beat predicting no change between like cases. The others' mean misses were: HISS 0.36 eV (17%), r²SCAN 0.39 eV (18%). At the Si and Ge of a channel, its barriers counted from H₂ in the gas were on average 0.33 eV too low (21%), and its energies to free an H atom 0.48 eV too high (18%). Some of the measured barriers count from H₂ dissolved in the oxide, which could move that first error by 0.1 eV (6%) either way. Those are all in Si, SiGe, SiC or SiO₂, and no other material's, passivant's or step's energy was checked. r²SCAN's anharmonic X–H stretches were on average 2.6% from 12 measured ones, some of them on free surfaces. That failed our check, as it did no better between like cases than predicting no change. Against 10 measured levels of dangling bonds at Si and SiC under SiO₂, HSE06 was 0.58 eV off on average (28% of the gap). That failed our check, as it did no better between like cases than predicting no change. On Si its +1/0 levels were on average 0.31 eV too low (28%), and its 0/−1 levels 0.13 eV too high (12%). On SiC those of a C adatom over a second-layer C, which may not be the measured centre, were 2.01 eV too high (62%). Against 46 measured levels of main-group defects in bulk crystals, placed in the middle of such stacks' channels, HSE06 gave a value for 43, and was 0.13 eV off on average (7% of the gap). That missed our marks, but beat predicting no change between like cases. Against 24 measured levels of transition metals placed likewise, HSE06 was 0.18 eV off on average (13% of the gap). That passed our check. Against 9 measured levels in insulators, which are less surely assigned, HSE06 gave a value for 7, and was 0.54 eV off on average (8% of the insulator's calculated gap), mostly too low. That missed our marks, but beat predicting no change between like cases. Against 36 measured valence offsets at insulators, HSE06 was 0.73 eV off on average (36% of their size), mostly too low. That missed our marks, but beat predicting no change between like cases. HSE06's isotropic hyperfine couplings were a median of 22% from 9 measured ones. That missed our marks, but beat predicting no change between like cases. For Al₂O₃ on cation-terminated In₀.₅Ga₀.₅As(001), the HSE06 barrier for holes from In₀.₅Ga₀.₅As into amorphous Al₂O₃, as a mean over its interfaces, is 0.50 eV (19%) under one laboratory's measurement. For Al₂O₃ on cation-terminated In₀.₅Ga₀.₅As(001), the HSE06 barrier for electrons from the valence edge of In₀.₅Ga₀.₅As into amorphous Al₂O₃, as a mean over its interfaces, is 0.08 eV (2%) under the median of 2 laboratories' measurements. On Al₂O₃ on cation-terminated In₀.₅Ga₀.₅As(001): The disorder of so small a cell leaves a built-in field of about 0.5 V/nm in the film, in HSE06, which shifts its levels with depth."], "members": [{"member": "a dangling bond on Ga, backed by two As and one O, at H114, 0.4 Å into the In₀.₅Ga₀.₅As from interface 1, the upper cation-terminated (001) face of In₀.₅Ga₀.₅As under Al₂O₃", "note": "In HSE06 these two charges are never the lowest together. With the passivant: In HSE06's charge +2 the stack has rebonded well beyond the defect, and an atom over 5 Å away has moved by over 1 Å. Its energy and levels include that rearrangement.", "HSE06": 2.5, "HISS": 2.66, "TASK": 2.24, "r²SCAN": 2.23}, {"member": "a dangling bond on Ga, backed by two As and one O, at H122, 0.3 Å into the In₀.₅Ga₀.₅As from interface 2, the lower cation-terminated (001) face of In₀.₅Ga₀.₅As under Al₂O₃", "HSE06": 1.44, "HISS": 1.71, "TASK": 1.39, "r²SCAN": 1.13}], "agreement": {"margin": 0.05, "HISS against HSE06": {"on_each_member's_sign": {"agree": 2, "disagree": 0}, "on_each_pair's_order": {"agree": 1, "disagree": 0}, "mean_difference": 0.215, "mean_absolute_difference_as_percent_of_the_mean_size": 10.9, "mean_absolute_difference_in_changes_between_members_as_percent_of_their_mean_size": 10.4}, "TASK against HSE06": {"on_each_member's_sign": {"agree": 2, "disagree": 0}, "on_each_pair's_order": {"agree": 1, "disagree": 0}, "mean_difference": -0.155, "mean_absolute_difference_as_percent_of_the_mean_size": 7.9, "mean_absolute_difference_in_changes_between_members_as_percent_of_their_mean_size": 19.8}, "r²SCAN against HSE06": {"on_each_member's_sign": {"agree": 2, "disagree": 0}, "on_each_pair's_order": {"agree": 1, "disagree": 0}, "mean_absolute_difference_as_percent_of_the_mean_size": 14.7, "mean_absolute_difference_in_changes_between_members_as_percent_of_their_mean_size": 3.8}}}, {"quantity": "the level −1/−2 with the passivant, in eV over the valence edge of In₀.₅Ga₀.₅As", "methods_and_checks": ["Plane-wave PAW DFT, with waves that fade out about a cutoff of 510 eV and end at 561, the one k-point (¼, ¼, ¼) and 0.01 eV of Gaussian smearing. The meta-GGA r²SCAN and the screened hybrid HSE06 each relaxed all the atoms, at a fixed lattice. The learned potential PET-MAD proposed the forms. Each defect is in its lowest held charge, and a group such as OH is whole unless a note says otherwise. A layer's band edges are calculated apart, in the same functional on a k-mesh, and lined up by the potential at its inner atoms. They are the bulk material's, and lack a thin layer's confinement, though a monolayer's are those of the lone sheet. A crystal's have r²SCAN's shift from spin–orbit coupling, which nothing else has, and a glass's lie in the tails of its bands. Against 10 measured activation energies of H₂'s reaction with dangling bonds and of the H's loss, with zero-point terms, HSE06 was 0.35 eV off on average (16% of their size). That missed our marks, but beat predicting no change between like cases. The others' mean misses were: HISS 0.36 eV (17%), r²SCAN 0.39 eV (18%). At the Si and Ge of a channel, its barriers counted from H₂ in the gas were on average 0.33 eV too low (21%), and its energies to free an H atom 0.48 eV too high (18%). Some of the measured barriers count from H₂ dissolved in the oxide, which could move that first error by 0.1 eV (6%) either way. Those are all in Si, SiGe, SiC or SiO₂, and no other material's, passivant's or step's energy was checked. r²SCAN's anharmonic X–H stretches were on average 2.6% from 12 measured ones, some of them on free surfaces. That failed our check, as it did no better between like cases than predicting no change. Against 10 measured levels of dangling bonds at Si and SiC under SiO₂, HSE06 was 0.58 eV off on average (28% of the gap). That failed our check, as it did no better between like cases than predicting no change. On Si its +1/0 levels were on average 0.31 eV too low (28%), and its 0/−1 levels 0.13 eV too high (12%). On SiC those of a C adatom over a second-layer C, which may not be the measured centre, were 2.01 eV too high (62%). Against 46 measured levels of main-group defects in bulk crystals, placed in the middle of such stacks' channels, HSE06 gave a value for 43, and was 0.13 eV off on average (7% of the gap). That missed our marks, but beat predicting no change between like cases. Against 24 measured levels of transition metals placed likewise, HSE06 was 0.18 eV off on average (13% of the gap). That passed our check. Against 9 measured levels in insulators, which are less surely assigned, HSE06 gave a value for 7, and was 0.54 eV off on average (8% of the insulator's calculated gap), mostly too low. That missed our marks, but beat predicting no change between like cases. Against 36 measured valence offsets at insulators, HSE06 was 0.73 eV off on average (36% of their size), mostly too low. That missed our marks, but beat predicting no change between like cases. HSE06's isotropic hyperfine couplings were a median of 22% from 9 measured ones. That missed our marks, but beat predicting no change between like cases. For Al₂O₃ on cation-terminated In₀.₅Ga₀.₅As(001), the HSE06 barrier for holes from In₀.₅Ga₀.₅As into amorphous Al₂O₃, as a mean over its interfaces, is 0.50 eV (19%) under one laboratory's measurement. For Al₂O₃ on cation-terminated In₀.₅Ga₀.₅As(001), the HSE06 barrier for electrons from the valence edge of In₀.₅Ga₀.₅As into amorphous Al₂O₃, as a mean over its interfaces, is 0.08 eV (2%) under the median of 2 laboratories' measurements. On Al₂O₃ on cation-terminated In₀.₅Ga₀.₅As(001): The disorder of so small a cell leaves a built-in field of about 0.5 V/nm in the film, in HSE06, which shifts its levels with depth."], "members": [{"member": "a dangling bond on Ga, backed by two As and one O, at H114, 0.4 Å into the In₀.₅Ga₀.₅As from interface 1, the upper cation-terminated (001) face of In₀.₅Ga₀.₅As under Al₂O₃", "note": "In HSE06 these two charges are never the lowest together. With the passivant: In HSE06's charge +2 the stack has rebonded well beyond the defect, and an atom over 5 Å away has moved by over 1 Å. Its energy and levels include that rearrangement.", "HSE06": 0.19, "HISS": 0.48, "TASK": 0.32, "r²SCAN": -0.04}, {"member": "a dangling bond on Ga, backed by two As and one O, at H122, 0.3 Å into the In₀.₅Ga₀.₅As from interface 2, the lower cation-terminated (001) face of In₀.₅Ga₀.₅As under Al₂O₃"}]}]}